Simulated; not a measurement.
{"formula": "Ca2Ag3AsO6", "space_group": "C2/m", "property": "refractive index and optical absorption", "method": {"name": "r²SCAN by independent particles, moved to HSE06's gap, without excitons, local fields, phonons or spin–orbit coupling", "program": "dft", "known_error": "In our tests on 54 crystals with direct gaps over 1.2 eV, it missed the refractive index measured below the gap by 3% on average, while Abbe numbers were about a quarter too high, and absorption near the edge was often only half the measured."}, "notes": ["The onsets share the error of HSE06's gap. In our tests on 80 compounds of Cu or Ag, HSE06 missed the measured gap by 0.35 eV on average, and was usually too narrow.", "The remaining notes are on the crystal's structure and ground state.", "r²SCAN puts Cu's and Ag's filled d levels too high, so such a compound's gap is typically 0.8 to 1.5 eV too narrow, and can close."], "values": {"refractive_index_at_long_wavelengths": 2.13, "electronic_permittivity": 4.54, "refractive_index_at_589_nm": 2.23, "refractive_index_at_589_nm_by_polarisation": {"perpendicular to the ab plane": 2.18, "along a": 2.25, "along b": 2.25}, "birefringence_at_long_wavelengths": 0.038, "birefringence_at_589_nm": 0.071, "abbe_number": null, "onset_of_direct_absorption_at_1_per_μm_eV": 3.06, "onset_above_band_gap_eV": 0.77, "onset_of_direct_absorption_at_10_per_μm_eV": 4.01, "direct_absorption_at_589_nm_per_μm": 0, "efficiency_of_an_ideal_solar_cell_0.5_μm_thick_by_direct_absorption_percent": 4.2}, "structure": {"cell": {"a": 5.698, "b": 9.957, "c": 6.441, "beta": 108.19}, "sites": [["Ag", "2a", 0, 0, 0], ["Ag", "4g", 0, 0.3586, 0], ["Ca", "4h", 0, 0.1669, 0.5], ["As", "2d", 0, 0.5, 0.5], ["O", "4i", 0.1678, 0, 0.3358], ["O", "8j", 0.078, 0.3629, 0.336]], "relaxed_in": "r²SCAN", "starting_structure": "a calculated one from the Alexandria database"}, "ground_state": {"method": "r²SCAN", "program": "dft", "energy_above_hull_meV_per_atom": 62, "magnetic_order": "none"}, "notes_on_the_results": {"notes": ["Every transition is moved up by 0.90 eV, which makes the least direct gap 2.40 eV, as in HSE06. The band gap in HSE06 is 2.28 eV, and without phonons nothing is absorbed between the two.", "The transition across r²SCAN's least direct gap, at Γ, is forbidden or nearly so: its Kane energy 2|p|²/m is under 0.01 eV. The first transition at that point whose mean Kane energy is 1 eV or more lies 2.30 eV higher.", "Direct absorption that is under 1 per μm, but can still matter in a thick piece, begins at the least direct gap of 2.40 eV.", "Some polarisation reaches 1 per μm at 2.79 eV, and at 3.73 eV all of them do, a spread of 0.95 eV. The first polarisation lies along b and the last at 3° from c, 90° apart.", "Up to 9 eV, the mean ε₂, smoothed, has a peak of 8.0 at 5.0 eV.", "The mean index rises by 0.0864 from 656 to 486 nm, for an Abbe number of 14.2, which doesn't count, since the crystal absorbs at or near those wavelengths.", "Sunlight (AM1.5G) offers 9.2 mA/cm² above the band gap of 2.28 eV, of which a film 500 nm thick on a mirror, with no reflection at its front, absorbs 2.3 by direct transitions. With only the radiative loss of a perfect absorber with that gap, a film's efficiency would be 4.2%."]}, "run_times": {"this_property": ["HSE06 single point with band energies (12 atoms, 100 k-points, bands at 4 k-points): 24 s on 16 vCPUs (AMD EPYC).", "r²SCAN single point with independent-particle optics, 2 runs (12 atoms, 100 k-points): 20 s (1 k-point for the optics, 28 empty bands) and 5.5 min (48 empty bands) on 4 vCPUs (AMD EPYC).", "Together these used 30 vCPU-minutes."]}}